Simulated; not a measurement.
{"title": "GeCl₂(g) + H* → GeHCl₂*, at a surface Ge atom on H-covered Ge(001)-2×1", "sort": "insertion in a surface bond", "process": "epitaxy on Ge from the vapour, or its doping, pretreatment or contamination", "equation": "GeCl₂(g) + H* → GeHCl₂*", "surface": "H-covered Ge(001)-2×1: rows of dimers, eight to a cell. Each dangling bond bears H. The site is a surface Ge atom. In the equation, * marks a group on the surface.", "molecules": ["dichlorogermylene"], "series": [{"series": "insertion in a surface bond, as the reaction changes (crystal: Ge; face: (001)-2×1; cover of the other sites: H; at a surface Ge atom)", "what_changes": "the reaction", "here": "GeCl₂(g) + H* → GeHCl₂*"}, {"series": "insertion in a surface bond, as the crystal changes (reaction: GeCl₂(g) + H* → GeHCl₂*; face: (001)-2×1; cover of the other sites: H)", "what_changes": "the crystal", "here": "Ge, at a surface Ge atom"}, {"series": "insertion in a surface bond, as the face changes (reaction: GeCl₂(g) + H* → GeHCl₂*; crystal: Ge; cover of the other sites: H; at a surface Ge atom)", "what_changes": "the face", "here": "(001)-2×1"}, {"series": "insertion in a surface bond, as the site's atoms change (reaction: GeCl₂(g) + H* → GeHCl₂*; crystal: Ge; face: (001)-2×1; cover of the other sites: H)", "what_changes": "the site's atoms", "here": "at a surface Ge atom"}], "method": {"slab": "The slab has 7 atomic layers, and was built at the bulk's r²SCAN+rVV10 lattice constants. Its lowest two layers are held, as is the underside's ending of H. The top's reconstruction and cover were chosen, and weren't tested against others. For this record DFT relaxed all but the 64 held atoms of the slab's 160 (Ge₁₁₂H₄₈), in a periodic cell of 16.00 by 16.00 Å at 90° (2.56 nm²) that is 25 Å high.", "dft": "Plane-wave PAW DFT in our DFT code, with a cutoff of 510 eV (around which the plane waves fade out), the single k-point (0.25, 0.25), Gaussian smearing of 0.02 eV and a dipole correction. Each gas is one molecule in a box, at the same cutoff. Structures were converged on r²SCAN+rVV10's own forces, to 0.03 eV/Å unless a doubt says otherwise, by our optimiser, in which a learned potential only chooses the next point. Each energy is then a single point with a search for lower electronic states, magnetic ones included. The values in HSE06-D3(BJ), rev-vdW-DF2, RPBE and ωB97M-V are such single points on r²SCAN+rVV10's structures, and not those methods' own minima or saddles. RPBE has no dispersion term, so can put a state that dispersion binds, as it does a large adsorbed molecule, far too high.", "search": "Paths were searched with the potential PET-MAD (PET-MAD-S 1.6, learned from r²SCAN without spin), with D3(BJ) added. From 1 choice of reacting atoms it relaxed 112 poses with the bonds half made, tried to climb from 17 of them to saddles, and drove the bonds from 10 other starts, and found 18 paths, repeats included. 5 of the lowest paths were then tried in DFT. The record gives one that runs downhill from the gas if there is one, and otherwise the lowest, preferring those without side reactions. Each saddle has a negative curvature in DFT, and was followed down on both sides. A lower path, or another reaction altogether, may exist. Any barrier between the gas and the path's start wasn't searched for in DFT.", "clusters": "A value “on a cluster” is the slab's in ωB97M-V, plus the named method's less ωB97M-V's on H10Cl2Ge5, which is cut from each structure around the reacting atoms, with H on its 8 cut bonds. A gas is its own cluster. Those runs are our DFT code's, all-electron and scalar-relativistic, with the functionals in x2c-TZVPPall with added diffuse functions, and with no counterpoise correction. CCSD(T) is on restricted Hartree–Fock orbitals, with a frozen core and frozen natural orbitals, in x2c-TZVPPall, and MP2 adds the step to x2c-QZVPPall with diffuse functions, without extrapolating. Whatever the cluster leaves out, such as most of a molecule's binding by dispersion, stays the hybrid's. As a test of the cut, the change from r²SCAN+rVV10 to ωB97M-V in the barrier differs by 0.08 eV between cluster and slab, or 6% of that value.", "zero_point_terms": "They are harmonic, from the vibrations of 9 atoms at and around the reacting bonds, with all the others held. Each is for r²SCAN+rVV10's own states, and needn't suit a method whose value is between others.", "warnings": "The optimiser's points go through the program's interface for dynamics, which can warn of a trajectory's energy whenever the search jumps to an unrelated structure. A real change of electronic state at a given structure shows against its single point, and is then listed as a doubt."}, "known_errors": ["This sort of step hasn't been checked against measurements. Where 17 of our saddles' energies from the gas were set against experiments, mostly for small molecules on silicon and metals, r²SCAN+rVV10 was off by 0.38 eV on average (70% of their mean size), and too low in 16. On the same structures the error was 0.30 eV (55%) in rev-vdW-DF2, 0.28 eV (51%) in RPBE.", "In 94 random steps of this kind, a second search with two to four times the tries found a path more than 0.1 eV lower, or one with no barrier, in 6, where barriers averaged 1.0 eV. Six slower ones hadn't ended, and neither search can find a mechanism that wasn't among its routes.", "On our structures, mostly of non-metals, VASP's single points repeated 133 of r²SCAN+rVV10's barriers to 0.008 eV on average (1% of their mean size), and 159 reaction energies to 0.012 eV (1%). A finer k-mesh moved such values by under 0.01 eV on average (under 1%), and by 0.17 eV at most.", "Energies are electronic ones, extrapolated to no smearing, with no zero-point, thermal or entropy terms and no spin–orbit coupling. They hold for this slab and coverage, and the slab's size wasn't varied for this case."], "reacting_bonds": {"site_and_mechanism": "the Ge atom enters the Ge–H bond", "bonds_to_form": ["Ge161–Ge11", "Ge161–H159"], "bonds_to_break": ["Ge11–H159"]}, "outcome": "One saddle was found on the path.", "values": [{"quantity": "barrier", "definition": "The energy of the saddle less that of the path's start.", "eV": {"r²SCAN+rVV10": 1.19, "CCSD(T) on a cluster": 1.34, "HSE06-D3(BJ)": 1.22, "rev-vdW-DF2": 1.17, "RPBE": 1.0, "ωB97M-V": 1.41}, "agreement": "The slab's 4 methods with dispersion span 0.24 eV, or 20% of r²SCAN+rVV10's value.", "zero_point_term_to_add_eV": {"r²SCAN+rVV10": -0.02}}, {"quantity": "saddle's energy from the gas", "definition": "The energy of the saddle less that of the reactants apart. It's negative where the saddle lies below the gas's level.", "eV": {"r²SCAN+rVV10": 0.45, "CCSD(T) on a cluster": 0.67, "HSE06-D3(BJ)": 0.34, "rev-vdW-DF2": 0.54, "RPBE": 1.21, "ωB97M-V": 0.74}, "agreement": "The slab's 4 methods with dispersion agree on the sign, and span 0.40 eV, or 89% of r²SCAN+rVV10's value. RPBE, without dispersion, has the same sign as r²SCAN+rVV10.", "zero_point_term_to_add_eV": {"r²SCAN+rVV10": -0.01}}, {"quantity": "reverse barrier", "definition": "The energy of the saddle less that of the path's end.", "eV": {"r²SCAN+rVV10": 1.61, "CCSD(T) on a cluster": 1.81, "HSE06-D3(BJ)": 1.65, "rev-vdW-DF2": 1.37, "RPBE": 1.52, "ωB97M-V": 1.78}, "agreement": "The slab's 4 methods with dispersion span 0.41 eV, or 25% of r²SCAN+rVV10's value.", "zero_point_term_to_add_eV": {"r²SCAN+rVV10": -0.06}}, {"quantity": "largest rise", "definition": "Each method's own largest rise from one state to a later one, between the reactants and the products, among the states that it calculated. In r²SCAN+rVV10 it's from the path's start to the saddle.", "eV": {"r²SCAN+rVV10": 1.19, "CCSD(T) on a cluster": 1.34, "HSE06-D3(BJ)": 1.22, "rev-vdW-DF2": 1.17, "RPBE": 1.21, "ωB97M-V": 1.41}, "agreement": "The slab's 4 methods with dispersion span 0.24 eV, or 20% of r²SCAN+rVV10's value.", "zero_point_term_to_add_eV": {"r²SCAN+rVV10": -0.02}}, {"quantity": "adsorption energy", "definition": "The energy of the path's start less that of the reactants apart. It's negative where the gas binds, before it reacts. Only places near the reacting sites were searched.", "eV": {"r²SCAN+rVV10": -0.74, "CCSD(T) on a cluster": -0.66, "HSE06-D3(BJ)": -0.87, "rev-vdW-DF2": -0.64, "RPBE": 0.21, "ωB97M-V": -0.67}, "agreement": "The slab's 4 methods with dispersion agree on the sign, and span 0.23 eV, or 31% of r²SCAN+rVV10's value. RPBE, without dispersion, has the opposite sign to r²SCAN+rVV10.", "zero_point_term_to_add_eV": {"r²SCAN+rVV10": 0.01}}, {"quantity": "reaction energy", "definition": "The energy of the path's end less that of the reactants apart. It's negative where the step releases energy. The product is the minimum in which this path ends, and may not be the lowest.", "eV": {"r²SCAN+rVV10": -1.17, "CCSD(T) on a cluster": -1.13, "HSE06-D3(BJ)": -1.3, "rev-vdW-DF2": -0.84, "RPBE": -0.31, "ωB97M-V": -1.04}, "agreement": "The slab's 4 methods with dispersion agree on the sign, and span 0.46 eV, or 39% of r²SCAN+rVV10's value. RPBE, without dispersion, has the same sign as r²SCAN+rVV10.", "zero_point_term_to_add_eV": {"r²SCAN+rVV10": 0.05}}, {"quantity": "reaction energy to the lowest product found", "definition": "The same equation's energy, to the lowest product of a separate search over sites and conformers, which a learned potential proposed and DFT relaxed. No path to that product was calculated. This case's series take this value. Its route or site, before it relaxed: the Ge atom enters the Ge–H bond. In it Ge11 is bonded to Ge161, Ge23, Ge27 and Ge12; H159 is bonded to Ge161; Ge161 is bonded to H159, Cl163, Cl162 and Ge11. It's the lower of the two in r²SCAN+rVV10, but in RPBE the product of the plain reaction energy lies lower.", "eV": {"r²SCAN+rVV10": -1.25, "HSE06-D3(BJ)": -1.41, "rev-vdW-DF2": -0.92, "RPBE": -0.21, "ωB97M-V": -1.15}, "agreement": "The slab's 4 methods with dispersion agree on the sign, and span 0.49 eV, or 39% of r²SCAN+rVV10's value. RPBE, without dispersion, has the same sign as r²SCAN+rVV10."}], "rate_constants": {"about": "log₁₀ of rates in s⁻¹ over one saddle at one site, by harmonic transition-state theory. Each takes its method's energies, and r²SCAN+rVV10's quantum vibrations of the atoms that the zero-point terms cover, with those under 50 cm⁻¹ raised to that. The spread is that of the methods with dispersion. It isn't the whole error, since tunnelling, other paths, anharmonic motion and the other atoms' entropy are left out. None is given where a barrier is too low for the theory, or from a molecule that the method binds by under 3kT. They haven't been checked against measurements, and aren't rates of growth or etching.", "tables": [{"of": "From the gas over the saddle. It's for a free site and an ideal gas at 1 Torr, and holds while adsorbed molecules mostly desorb again. None is given where they would mostly fill the site.", "rates": [{"celsius": 300, "log10_per_second": {"r²SCAN+rVV10": -3.1, "CCSD(T) on a cluster": -5.1, "HSE06-D3(BJ)": -2.2, "rev-vdW-DF2": -3.9, "RPBE": -9.8, "ωB97M-V": -5.7}, "spread_in_decades": 3.5}, {"celsius": 400, "log10_per_second": {"r²SCAN+rVV10": -2.4, "CCSD(T) on a cluster": -4.1, "HSE06-D3(BJ)": -1.6, "rev-vdW-DF2": -3.1, "RPBE": -8.1, "ωB97M-V": -4.6}, "spread_in_decades": 3.0}, {"celsius": 500, "log10_per_second": {"r²SCAN+rVV10": -1.9, "CCSD(T) on a cluster": -3.3, "HSE06-D3(BJ)": -1.2, "rev-vdW-DF2": -2.5, "RPBE": -6.8, "ωB97M-V": -3.8}, "spread_in_decades": 2.6}]}, {"of": "From the path's start over the saddle. The molecule can desorb instead, so this doesn't rank gases by how readily they react.", "rates": [{"celsius": 300, "log10_per_second": {"r²SCAN+rVV10": 2.4, "CCSD(T) on a cluster": 1.1, "HSE06-D3(BJ)": 2.1, "rev-vdW-DF2": 2.5, "RPBE": null, "ωB97M-V": 0.4}, "spread_in_decades": 2.1}, {"celsius": 400, "log10_per_second": {"r²SCAN+rVV10": 3.9, "CCSD(T) on a cluster": 2.8, "HSE06-D3(BJ)": 3.7, "rev-vdW-DF2": 4.0, "RPBE": null, "ωB97M-V": 2.3}, "spread_in_decades": 1.7}, {"celsius": 500, "log10_per_second": {"r²SCAN+rVV10": 5.1, "CCSD(T) on a cluster": 4.1, "HSE06-D3(BJ)": 4.9, "rev-vdW-DF2": 5.2, "RPBE": null, "ωB97M-V": 3.6}, "spread_in_decades": 1.6}]}, {"of": "Backwards from the path's end over the saddle.", "rates": [{"celsius": 300, "log10_per_second": {"r²SCAN+rVV10": -0.8, "CCSD(T) on a cluster": -2.5, "HSE06-D3(BJ)": -1.1, "rev-vdW-DF2": 1.3, "RPBE": 0.0, "ωB97M-V": -2.2}, "spread_in_decades": 3.8}, {"celsius": 400, "log10_per_second": {"r²SCAN+rVV10": 1.3, "CCSD(T) on a cluster": -0.2, "HSE06-D3(BJ)": 1.0, "rev-vdW-DF2": 3.1, "RPBE": 1.9, "ωB97M-V": 0.0}, "spread_in_decades": 3.3}, {"celsius": 500, "log10_per_second": {"r²SCAN+rVV10": 2.8, "CCSD(T) on a cluster": 1.5, "HSE06-D3(BJ)": 2.6, "rev-vdW-DF2": 4.4, "RPBE": 3.4, "ωB97M-V": 1.7}, "spread_in_decades": 2.9}]}]}, "states": {"about": "All of these are r²SCAN+rVV10's, unless a key names another method. An atom's number is its place in the cell, and a bonded neighbour is any atom within about 1.3 times the sum of the covalent radii, which at a saddle can be a mere contact. Energies count from the surface before the step, with any arriving gas far away. An imaginary wavenumber is from DFT's curvature along a direction that the optimiser's model gave, so its size is a lower limit. Stiff vibrations are the harmonic ones above 1300 cm⁻¹, of the atoms around the reacting bonds alone. Bader's charges are left out where their basins were doubtful, and on a slab with covalent bonds between like atoms, where their signs can mislead. Löwdin's are on another scale, and are too positive by the electrons that their orbitals miss, as their mean shows. A slab's gap and edges are those of the whole thin slab at its k-points, surface states and underside included, so they aren't the material's own. Those points omit Γ, so they can overstate even the slab's gap, and serve only to compare states. Where a molecule has no bound empty level, its LUMO is a state of its box. The dipole is the whole cell's, and is positive where its positive end is on top.", "in_order": [{"state": "the surface before the step", "is": "a minimum", "lengths_Å": {"Ge11–H159": 1.54}, "stiff_vibrations_per_cm": [2048, 2054], "bonded_neighbours_Å": {"Ge11": "H159 1.54, Ge23 2.45, Ge27 2.45, Ge12 2.50", "H159": "Ge11 1.54"}, "loewdin_charges_e": {"Ge11": 0.1, "H159": -0.02, "mean of all atoms": 0.03}, "gap_eV": {"r²SCAN+rVV10": 1.78, "HSE06-D3(BJ)": 2.17}, "band_edges_from_the_vacuum_eV": {"r²SCAN+rVV10": {"highest_filled": -5.12, "lowest_empty": -3.34}, "HSE06-D3(BJ)": {"highest_filled": -5.29, "lowest_empty": -3.12}}, "dipole_e_Å": 0.2}, {"state": "the arriving gas", "is": "a molecule of GeCl₂", "bonded_neighbours_Å": {"Ge161": "Cl162 2.18, Cl163 2.18"}, "loewdin_charges_e": {"Ge161": 0.61, "mean of all atoms": 0.05}, "homo_lumo_gap_eV": {"r²SCAN+rVV10": 3.62, "HSE06-D3(BJ)": 4.37}}, {"state": "the path's start", "is": "a minimum", "energy_eV": -0.74, "lengths_Å": {"Ge161–Ge11": 3.36, "Ge161–H159": 1.85, "Ge11–H159": 1.63}, "stiff_vibrations_per_cm": [1627, 2052], "bonded_neighbours_Å": {"Ge11": "H159 1.63, Ge23 2.44, Ge27 2.44, Ge12 2.49", "H159": "Ge11 1.63, Ge161 1.85", "Ge161": "H159 1.85, Cl162 2.24, Cl163 2.24"}, "loewdin_charges_e": {"Ge11": 0.18, "H159": -0.07, "Ge161": 0.52, "mean of all atoms": 0.03}, "gap_eV": {"r²SCAN+rVV10": 1.76, "HSE06-D3(BJ)": 2.16}, "dipole_e_Å": 0.16}, {"state": "the saddle", "is": "a saddle", "energy_eV": 0.45, "lengths_Å": {"Ge161–Ge11": 2.57, "Ge161–H159": 1.7, "Ge11–H159": 1.96}, "angles_deg": {"H159–Ge11–Ge161": 41, "Ge11–H159–Ge161": 89}, "imaginary_wavenumber_per_cm": 238, "stiff_vibrations_per_cm": [1458, 2054], "bonded_neighbours_Å": {"Ge11": "H159 1.96, Ge23 2.44, Ge27 2.44, Ge161 2.57, Ge12 2.58", "H159": "Ge161 1.70, Ge11 1.96", "Ge161": "H159 1.70, Cl162 2.21, Cl163 2.21, Ge11 2.57"}, "loewdin_charges_e": {"Ge11": 0.15, "H159": -0.04, "Ge161": 0.42, "mean of all atoms": 0.03}, "gap_eV": {"r²SCAN+rVV10": 1.25, "HSE06-D3(BJ)": 1.65}, "dipole_e_Å": -0.26}, {"state": "the path's end", "is": "a minimum", "energy_eV": -1.17, "lengths_Å": {"Ge161–Ge11": 2.42, "Ge161–H159": 1.53, "Ge11–H159": 3.52}, "stiff_vibrations_per_cm": [2071, 2103], "bonded_neighbours_Å": {"Ge11": "Ge161 2.42, Ge23 2.45, Ge27 2.45, Ge12 2.50", "H159": "Ge161 1.53", "Ge161": "H159 1.53, Cl163 2.17, Cl162 2.17, Ge11 2.42"}, "loewdin_charges_e": {"Ge11": -0.01, "H159": -0.03, "Ge161": 0.68, "mean of all atoms": 0.03}, "gap_eV": {"r²SCAN+rVV10": 1.79, "HSE06-D3(BJ)": 2.18}, "dipole_e_Å": -0.16}]}, "structures": {"about": "Positions in Å of the reacting groups and the atoms that hold them, with the vacuum along +z. The slab is periodic in its plane, so two bonded atoms may be printed a cell apart. The minima and saddles are r²SCAN+rVV10's.", "the path's start": "Ge11 8.85 8.00 15.21; Ge12 11.33 8.00 15.29; Ge23 8.11 5.96 14.08; Ge27 8.11 10.04 14.08; H159 8.43 8.00 16.79; Ge161 7.12 8.00 18.10; Cl162 6.05 6.28 17.14; Cl163 6.05 9.72 17.14", "the saddle": "Ge11 8.66 8.00 15.14; Ge12 11.23 8.00 15.36; Ge23 8.10 5.92 14.00; Ge27 8.10 10.08 14.00; H159 6.83 7.99 15.84; Ge161 7.46 8.02 17.42; Cl162 6.22 6.26 17.94; Cl163 6.20 9.77 17.89", "the path's end": "Ge11 8.78 8.00 15.27; Ge12 11.28 8.00 15.32; Ge23 8.11 5.97 14.07; Ge27 8.11 10.03 14.07; H159 6.85 7.87 18.21; Ge161 8.26 7.96 17.63; Cl162 9.33 6.27 18.48; Cl163 9.16 9.72 18.54"}, "run_times": ["relaxations with the learned potential PET-MAD and D3(BJ) (160 atoms): 31 s on 8 vCPUs (AMD EPYC).", "search for the step's paths with the learned potential PET-MAD and D3(BJ) (163 atoms): 2,525 s on 16 vCPUs (AMD EPYC).", "r²SCAN+rVV10 relaxation in our DFT code, with the learned potential PET-MAD choosing the steps, 7 runs (160 to 163 atoms): 91 to 305 s each on 16 vCPUs (AMD EPYC, Intel Xeon).", "r²SCAN+rVV10 single point in our DFT code, with a search for lower electronic states, 10 runs (160 to 163 atoms): 205 to 664 s each on 16 vCPUs (AMD EPYC, Intel Xeon).", "r²SCAN+rVV10 relaxation of a molecule in our DFT code, with the learned potential PET-MAD choosing the steps (3 atoms): 22 s on 8 vCPUs (Intel Xeon).", "r²SCAN+rVV10 single point of a molecule in our DFT code, with a search for lower electronic states (3 atoms): 21 s on 8 vCPUs (AMD EPYC).", "r²SCAN+rVV10 search for saddles and their ends in our DFT code, with the learned potential PET-MAD choosing the steps (163 atoms): 3,310 s on 16 vCPUs (Intel Xeon).", "search for the lowest product with the learned potential PET-MAD and D3(BJ) (163 atoms): 382 s on 16 vCPUs (Intel Xeon).", "rev-vdW-DF2 single point in our DFT code, with a search for lower electronic states, 2 runs (160 to 163 atoms): 126 to 475 s each on 16 vCPUs (AMD EPYC, Intel Xeon).", "RPBE single point in our DFT code, with a search for lower electronic states, 2 runs (160 to 163 atoms): 119 to 138 s each on 16 vCPUs (AMD EPYC).", "HSE06-D3(BJ) single point in our DFT code, with a search for lower electronic states, 2 runs (160 to 163 atoms): 37 to 38 s each on one H100.", "ωB97M-V single point in our DFT code, with a search for lower electronic states (163 atoms): 120 s on one H100.", "rev-vdW-DF2 single point of a molecule in our DFT code, with a search for lower electronic states (3 atoms): 19 s on 8 vCPUs (AMD EPYC).", "RPBE single point of a molecule in our DFT code, with a search for lower electronic states (3 atoms): 12 s on 8 vCPUs (AMD EPYC).", "HSE06-D3(BJ) single point of a molecule in our DFT code, with a search for lower electronic states (3 atoms): 21 s on 8 vCPUs (AMD EPYC).", "ωB97M-V single point of a molecule in our DFT code, with a search for lower electronic states (3 atoms): 47 s on 8 vCPUs (AMD EPYC).", "ωB97M-V single point in our DFT code, with a search for lower electronic states (160 atoms): 107 s on one H200.", "rev-vdW-DF2 single points on 3 structures in our DFT code, with a search for lower electronic states (163 atoms): 439 s on 16 vCPUs (AMD EPYC).", "RPBE single points on 3 structures in our DFT code, with a search for lower electronic states (163 atoms): 797 s on 16 vCPUs (Intel Xeon).", "HSE06-D3(BJ) single points on 3 structures in our DFT code, with a search for lower electronic states (163 atoms): 114 s on one H100.", "ωB97M-V single points on 3 structures in our DFT code, with a search for lower electronic states (163 atoms): 334 s on one H100.", "r²SCAN+rVV10 force constants by finite differences in our DFT code, 4 runs (160 to 163 atoms): 711 to 2,134 s each on 16 vCPUs (AMD EPYC).", "r²SCAN+rVV10 force constants by finite differences in our DFT code (3 atoms): 50 s on 8 vCPUs (AMD EPYC).", "single points of a molecule or a capped cluster in HSE06-D3(BJ), ωB97M-V, r²SCAN+rVV10, in a triple-zeta basis, in our DFT code, 5 runs (3 to 17 atoms): 7 to 35 s each on 8 vCPUs (AMD EPYC, AMD EPYC 9755).", "CCSD(T) of a molecule or a capped cluster in a triple-zeta basis, with MP2 in a quadruple-zeta one, in our DFT code (14 atoms): 151 s on 16 vCPUs (Intel Xeon).", "CCSD(T) of a molecule or a capped cluster in a triple-zeta basis, with MP2 in a quadruple-zeta one, in our DFT code (3 atoms): 14 s on 8 vCPUs (AMD EPYC 9755).", "CCSD(T) of a molecule or a capped cluster in a triple-zeta basis, with MP2 in a quadruple-zeta one, in our DFT code, 3 runs (17 atoms): 47 to 135 s each on 32 vCPUs (AMD EPYC, Intel Xeon)."]}